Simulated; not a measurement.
{"formula": "CaV2O2F8", "space_group": "C2/m", "property": "Seebeck coefficient against doping and temperature", "of": {"carriers": "electrons"}, "method": {"name": "Boltzmann equation at a constant relaxation time, on r²SCAN's bands with spin–orbit coupling and without rVV10", "program": "The DFT code and BoltzTraP2 26.3.1", "known_error": "In our only tests with gaps over 1 eV in r²SCAN, on three oxides and TiCoSb, whose gaps reach 2.2 eV, it fell short of all 14 measured coefficients, typically by a third."}, "notes": ["BoltzTraP2 interpolated the bands from 185 k-points that symmetry leaves distinct, and misses further points near the edges by about 1 meV.", "Each mass is that of one parabolic band with as many electrons and the same conductivity or Seebeck coefficient.", "While one sign of carrier conducts, the coefficient depends on how the relaxation time changes with energy, and not on its length. The second set of values has scattering in proportion to the density of states, which in doped crystals missed measurements by more, nearly always falling short, and sometimes had the wrong sign.", "Doping only moves the Fermi level in the static crystal's bands, which is crude at 10²¹ per cm³. Phonon drag and polarons are left out, and whether the crystal can be so doped or so heated isn't calculated.", "The remaining notes are on the crystal's structure and ground state.", "In our tests on thirteen oxides of pentavalent V, the gap in r²SCAN was from 13% narrower than the measured one to 30% wider, and more often wider."], "caution": "Some of these results are doubtful; see the notes after them.", "structure": {"cell": {"a": 7.203, "b": 7.286, "c": 7.346, "beta": 114.72}, "sites": [["Ca", "2a", 0, 0, 0], ["V", "4i", 0.3471, 0, 0.7496], ["O", "4i", 0.3286, 0, 0.5317], ["F", "4i", 0.0877, 0, 0.7233], ["F", "4i", 0.3722, 0, 0.0897], ["F", "8j", 0.1428, 0.2565, 0.1939]], "relaxed_in": "r²SCAN+rVV10", "starting_structure": "a guess, made by putting other elements into another crystal's structure, and relaxing or resizing it with learned potentials"}, "values": {"net_doping_per_cm3": [1e+18, 1e+19, 1e+20, 1e+21], "seebeck_coefficient_microvolt_per_K": {"300 K": [-798, -600, -402, -210], "600 K": [-846, -647, -449, -249], "900 K": [-856, -658, -459, -258]}, "seebeck_coefficient_with_scattering_by_density_of_states_microvolt_per_K": {"300 K": [-736, -538, -340, -148], "600 K": [-811, -613, -414, -216], "900 K": [-836, -638, -439, -239]}, "seebeck_coefficient_by_axis_microvolt_per_K": {"best conducting": {"300 K": [-796, -598, -400, -208], "600 K": [-846, -647, -448, -249], "900 K": [-856, -658, -459, -258]}, "second": {"300 K": [-801, -603, -405, -212], "600 K": [-846, -648, -449, -249], "900 K": [-856, -658, -459, -258]}, "third": {"300 K": [-791, -592, -395, -201], "600 K": [-837, -639, -440, -240], "900 K": [-850, -651, -453, -252]}}, "conductivity_over_relaxation_time_1e18_per_ohm_m_s": {"300 K": [0.0018, 0.018, 0.18, 1.6], "600 K": [0.00099, 0.0098, 0.098, 0.93], "900 K": [0.00067, 0.0067, 0.067, 0.64]}, "conductivity_over_relaxation_time_by_axis_1e18_per_ohm_m_s": {"best conducting": {"300 K": [0.0028, 0.028, 0.27, 2.5], "600 K": [0.0015, 0.015, 0.15, 1.4], "900 K": [0.001, 0.01, 0.1, 0.96]}, "second": {"300 K": [0.0026, 0.026, 0.26, 2.4], "600 K": [0.0014, 0.014, 0.14, 1.4], "900 K": [0.00098, 0.0098, 0.097, 0.93]}, "third": {"300 K": [6.4e-05, 0.00064, 0.0064, 0.057], "600 K": [3.3e-05, 0.00033, 0.0032, 0.03], "900 K": [2.1e-05, 0.00021, 0.0021, 0.02]}}, "fermi_level_above_the_conduction_band_bottom_eV": {"300 K": [-0.19, -0.13, -0.07, 0.0], "600 K": [-0.43, -0.31, -0.19, -0.07], "900 K": [-0.69, -0.51, -0.33, -0.15]}, "conductivity_mass_in_electron_masses": {"300 K": [16, 16, 16, 17], "600 K": [29, 29, 29, 30], "900 K": [42, 42, 42, 44]}, "seebeck_mass_in_electron_masses": {"300 K": [11, 11, 11, 10], "600 K": [7.6, 7.6, 7.6, 7.3], "900 K": [5.5, 5.5, 5.5, 5.2]}, "highest_power_factor_over_relaxation_time_1e10_W_per_m_K2_s": {"300 K": 7.2, "600 K": 5.7, "900 K": 4.2}, "doping_at_that_power_factor_per_cm3": {"300 K": 1e+21, "600 K": 1e+21, "900 K": 1e+21}, "seebeck_coefficient_at_that_power_factor_microvolt_per_K": {"300 K": -210, "600 K": -249, "900 K": -258}, "gap_of_these_bands_eV": 3.63}, "ground_state": {"method": "r²SCAN+rVV10", "program": "dft", "energy_above_hull_meV_per_atom": 0, "magnetic_order": "none"}, "notes_on_the_results": {"notes": ["The electrons are so heavy that they may hop rather than move in bands, which the calculation assumes.", "The bands have a gap of 3.63 eV, against a gap of 3.63 eV without spin–orbit coupling.", "Within 0.3 eV of their bottom, the conduction bands have minima at Γ (one valley) and at the zone-boundary point k = (0, 0, 0.5) (one valley, 0.04 eV higher). Here k is in the reciprocal axes of the conventional cell. Valleys with a barrier of under 15 meV between them count as one.", "The values without an axis are for grains of all orientations side by side. In so low a symmetry the axes are the conductivity's principal ones, which are found anew at each doping and temperature. It can conduct under 5% as well along the third as it does at best, so the coefficient there is of little use.", "The highest power factor is sought among the dopings of 10¹⁷ to 10²¹ per cm³ that give the coefficient the carriers' own sign, and leave the Fermi level within 0.5 eV of the gap. At 300, 600 and 900 K it is still rising at one of those limits."]}, "run_times": {"this_property": ["r²SCAN single point, 2 runs (13 atoms): 9 s (75 k-points) and 18 s (243 k-points) on 4 vCPUs (AMD EPYC).", "r²SCAN single point with band energies (13 atoms, 75 k-points, bands at 109 k-points): 9 s on 16 vCPUs (AMD EPYC).", "r²SCAN single point with band energies (13 atoms, 75 k-points, bands at 53 k-points): 15 s on 4 vCPUs (AMD EPYC).", "r²SCAN+SOC single point with band energies, 2 runs (13 atoms, 75 k-points): 19 s (bands at 70 k-points) and 30 s (bands at 155 k-points) on 16 vCPUs (AMD EPYC).", "BoltzTraP2, band interpolation and Boltzmann transport (13 atoms, 14 bands, 185 irreducible k-points): 5 s on 4 vCPUs (AMD EPYC).", "BoltzTraP2, band interpolation and search for valleys (13 atoms, 14 bands, 185 irreducible k-points): 2 s on 4 vCPUs (AMD EPYC).", "Together these used 19 vCPU-minutes."]}}